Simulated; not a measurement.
{"formula": "MgF2", "space_group": "P4_2/mnm", "property": "relaxed structure and ground state", "method": {"name": "r²SCAN+D4", "program": "dft", "in_general": "The crystal is relaxed with density functional theory in a plane-wave PAW code, using r²SCAN+D4, with spin. That is r²SCAN, a meta-GGA functional, with the D4 correction for dispersion forces. DFT starts from a learned potential's guess (PET-MAD or PET-OMat) where that lies near the starting structure, and from the starting structure too where the guess goes far. A few collinear magnetic orders are tried wherever a moment survives, and the relaxation keeps the starting symmetry unless such an order lowers it. All this is at 0 K, for perfectly ordered crystals, without zero-point energy, spin–orbit coupling or a Hubbard U. D4 adds an attraction between pairs of atoms, whose strength goes by their elements, their numbers of neighbours and their estimated charges, and a term for triples. For many elements the pairs' strength can change abruptly with the number of neighbours, which put steps of up to 40 meV per atom in the energies of their measured crystals as we scaled the cells. Such steps turned up with Be, Na, Mg, K, Ca, Cr, Mn, Fe, Co, Ni, Rb, Sr, Tc, Ru, Pd, In, Sn, Cs, Ba, Eu, Re, Os, Tl and Pb, though seldom with some of them. Smaller ones, of up to about 7 meV per atom, also turned up with some of the other elements, most often Mo and W."}, "notes": ["The dispersion term of r²SCAN+D4 can change abruptly with an atom's number of neighbours. As we scaled measured crystals' cells, this put steps of up to 29 meV per atom in the energies of some with Mg. We didn't check this crystal or its elements' references for such a step. One could make its cell and energy wrong."], "values": {"volume_Å3_per_atom": 10.78, "density_g_per_cm3": 3.2, "formation_energy_eV_per_atom": -3.873, "band_gap_eV": 8.12, "least_direct_gap_eV": 8.12, "magnetic_order": "none"}, "structure": {"cell": {"a": 4.611, "c": 3.041}, "sites": [["Mg", "2a", 0, 0, 0], ["F", "4f", 0.3028, 0.3028, 0]], "relaxed_in": "r²SCAN+D4", "starting_structure": "a measured one from the Crystallography Open Database", "before_relaxation": {"space_group": "P4_2/mnm", "cell": {"a": 4.625, "c": 3.052}, "sites": [["Mg", "2a", 0, 0, 0], ["F", "4f", 0.303, 0.303, 0]]}}, "measured": ["Measured at an unlisted temperature: a = 4.625 Å and c = 3.052 Å (Baur, Acta Crystallographica, 1956; COD 9007434). The relaxed volume is 1.0% smaller. In the measured cell, the relaxed fractional coordinates put every atom within 0.01 Å of its measured place."], "notes_on_the_results": {"notes": ["Relaxed MgF₂: space group P4_2/mnm, 6 atoms in the primitive cell, 10.78 Å³ per atom, 3.20 g/cm³", "Neighbours: Mg has 6 F (2 at 1.97 and 4 at 1.99 Å) [MgF₆ octahedron, angles 80 to 100°]. F has 3 Mg (1 at 1.97 and 2 at 1.99 Å). The shortest Mg–Mg distance is 3.04 Å.", "Formation energy: −3.873 eV per atom, from hcp Mg (space group P6_3/mmc) and F₂ molecules.", "Magnetism: no moments survive from a start with parallel spins.", "Band gap (r²SCAN+D4): 8.12 eV, direct, at Γ."]}, "run_times": {"this_calculation": ["r²SCAN+D4 single point, 2 runs (6 atoms): 3 s (588 k-points) and 4 s (128 k-points, spin-polarised) on 4 vCPUs (Intel Xeon).", "r²SCAN+D4 relaxation (6 atoms, 128 k-points, 4 steps): 7 s on 4 vCPUs (Intel Xeon).", "r²SCAN+D4 single point with band energies, 2 runs (6 atoms, 128 k-points): 2 s (bands at 3 k-points) and 3 s (bands at 108 k-points) on 4 vCPUs (Intel Xeon).", "Together these used 76 vCPU-seconds."]}}